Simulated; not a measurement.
{"formula": "NdCdGa", "space_group": "P-62m", "property": "optical response and colour of a metal", "method": {"name": "r²SCAN", "program": "our DFT code", "known_error": "In our tests on 21 metals, its reflectance near 633 nm missed the measured one by 4 percentage points in the median, but by 19 to 28 in copper, TiN and AuAl₂, and in an earlier test by 38 in VN."}, "notes": ["The spectrum is that of independent particles, without local fields or spin–orbit coupling. The free electrons' damping isn't calculated, but taken as 0.1 eV. The transitions between bands are smeared by 0.1 eV, and their lifetimes, which would smooth peaks and dips, are left out.", "A reflectance is a flat surface's at normal incidence, and the colour is that of its mirror reflection in daylight. They and ε are means over polarisations. The film is free-standing and has that mean ε, and the sunlight is AM1.5G. The sphere is far smaller than the wavelength, and a value for a range is a mean over photon energy. The dip is the lowest clear local minimum from 390 to 750 nm, and its place is only rough.", "The 4f electrons of Nd are held in the core, so every transition from or to them is missing.", "The remaining notes are on the crystal's structure and ground state.", "Nd is calculated as trivalent, with its 4f electrons held in the core, so their moment and levels are left out. Its PAW file is pslibrary's, regenerated with an added f projector that was set by agreement with VASP."], "caution": "Some of these results are doubtful; see the notes after them.", "values": {"unscreened_plasma_energy_of_free_electrons_eV": null, "polarisation_of_plasmon_and_onset": "none, as they are those of the mean ε", "lowest_plasmon_eV": null, "interband_onset_eV": null, "reflectance_percent": {"450 nm": 58, "550 nm": 59, "633 nm": 55, "650 nm": 54}, "permittivity_at_633_nm": {"ε1": 7.5, "ε2": 27}, "dip_in_reflectance": {"wavelength_nm": 700, "reflectance_percent": 53}, "interband_ε2": {"0.5 eV": 28, "0.75 eV": 38, "1 eV": 39, "1.25 eV": 36, "1.5 eV": 30, "2 eV": 27, "3 eV": 15, "5 eV": 7.7}, "colour_CIELAB": {"L*": 81, "a*": -3, "b*": 0, "C*": 3}, "sunlight_absorbed_by_an_opaque_piece_percent": 43, "daylight_through_a_10_nm_film_percent": 15, "width_of_hyperbolic_range_eV": 0.0, "absorption_of_a_small_sphere_in_water_um2_per_um3": {"400 to 700 nm": 12, "700 to 1350 nm": 3.9}, "mean_interband_ε2_from_800_to_2500_nm": 35}, "structure": {"cell": {"a": 7.398, "c": 4.486}, "sites": [["Nd", "3f", 0.4208, 0, 0], ["Cd", "3g", 0.7528, 0, 0.5], ["Ga", "1a", 0, 0, 0], ["Ga", "2d", "1/3", "2/3", 0.5]], "relaxed_in": "r²SCAN", "starting_structure": "a calculated one from the Materials Project"}, "ground_state": {"method": "r²SCAN", "program": "our DFT code", "energy_above_hull_meV_per_atom": 0, "magnetic_order_without_4f_moments": "none"}, "notes_on_the_results": {"notes": ["In this method it is a semimetal, whose few free carriers depend on how the Fermi level is smeared. Their plasma energy comes out about 1.4 eV (1.0 across c and 2.0 along c), which is too rough to count as a value, and the plasmon gets none either.", "Up to 8 eV, the mean ε₂ of the transitions between bands has a local peak of 39 at 0.9 eV. It is already over 1 at 0.3 eV, the lowest energy that is looked at, so no onset is given.", "At 633 nm, depending on the polarisation, it reflects 56% across c and 52% along c, a contrast of 4 points.", "The absorption of a small sphere of it in water has no strong, clear peak between 0.5 and 5 eV, but rises to 69 μm² per μm³ by 5 eV. The sphere's plasmon needs ε₁ near −3.5 and a small ε₂."]}, "run_times": {"this_property": ["Our DFT code, r²SCAN single point with independent-particle optics (9 atoms, 360 k-points, 75 empty bands): 43 min on 4 vCPUs (AMD EPYC)."]}}